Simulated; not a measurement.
{"formula": "CaEuAuAs", "space_group": "F-43m", "property": "magnetic ground state among collinear orders", "method": {"name": "r²SCAN", "program": "dft", "known_error": "On compounds whose moments are Eu's in our tests, it told rightly whether a magnet has a net moment or is an antiferromagnet in 40 of 65, gave a net moment to 25 of the 51 antiferromagnets, and gave moments to all 6 that have no magnetic order. Its competing phases and elements may have used any of our builds. Put on one zero, their energies agreed within 0.13 meV per atom in nine of ten, but about one magnetic run in fifty ended in another state."}, "notes": ["The moments are spins alone, and a site's is that within a sphere whose radius is about 0.4 of its atom's shortest bond.", "The values with spin–orbit coupling rest on a further run, with no atom moved and the spins started along c. All the others leave it out.", "The polarisation is averaged over about 0.1 eV.", "r²SCAN can make the volume of a compound of divalent Eu 5% too small.", "r²SCAN can choose the wrong magnetic order in a metal."], "caution": "Some of these results are doubtful; see the notes after them.", "values": {"magnetic_order": "ferromagnetic", "kind_of_order_is_decided_in_this_method": true, "net_moment_μB_per_formula_unit": 7.0, "magnetisation_T": 0.83, "site_moments_μB": {"Eu": 6.84, "As": -0.07}, "spin_polarisation_at_fermi_level_percent": 96, "whole_band_gap_of_the_insulating_spin_eV": 0.68, "with_spin_orbit": {"sizes_of_spin_moments_μB": {"Eu": 6.79}, "net_spin_moment_μB_per_formula_unit": 6.97}, "without_it_on_the_same_k_points": {"sizes_of_spin_moments_μB": {"Eu": 6.84}, "net_spin_moment_μB_per_formula_unit": 7.0}, "list_of_orders": [{"order": "parallel spins", "energy_meV_per_magnetic_atom": 0}, {"order": "spins opposed in 2/3 of the Eu–Eu pairs at 5.18 Å and none at 7.33 Å", "energy_meV_per_magnetic_atom": 10.1}, {"order": "spins opposed in half of the Eu–Eu pairs at 5.18 Å and 2/3 at 7.33 Å", "energy_meV_per_magnetic_atom": 10.6}, {"order": "spins opposed in 2/3 of the Eu–Eu pairs at 5.18 Å and 1/3 at 7.33 Å", "energy_meV_per_magnetic_atom": 11.8}]}, "structure": {"cell": {"a": 7.33}, "sites": [["Ca", "4a", 0, 0, 0], ["Eu", "4b", 0.5, 0.5, 0.5], ["Au", "4c", 0.25, 0.25, 0.25], ["As", "4d", 0.75, 0.75, 0.75]], "relaxed_in": "r²SCAN", "starting_structure": "a calculated one from the Alexandria database"}, "ground_state": {"method": "r²SCAN", "program": "dft", "energy_above_hull_meV_per_atom": 72}, "notes_on_the_results": {"notes": ["By their coarse meshes of k-points, the list's energies can be several meV off.", "This is the lowest state found from five collinear starts. The list's distances and energies, per Eu, are from rougher runs with fewer k-points, on the structure relaxed from parallel spins. With the full k-points, and relaxed only where that promised a gain, the best other state lies 11.5 meV per Eu higher. The list leaves out further states, from +12.9 up.", "It is a half-metal, with its gap in the minority spin. r²SCAN puts europium's filled 4f states too high, which often closes a gap, and then makes its magnetic order and spin polarisation unreliable. In that functional the crystal's electrons nearly fill whole bands, so the real one may well be a semiconductor.", "Spin–orbit coupling takes the ground state's density of states at the Fermi level from 0.06 to 0.11 per eV per atom."]}}